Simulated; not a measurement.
{"formula": "Y2Cu4ZnSi3", "space_group": "P-4m2", "property": "electric field gradients and quadrupole couplings", "method": {"name": "r²SCAN", "program": "dft", "known_error": "In our tests on 74 crystals, 83 quadrupole couplings of various elements lay typically 10% from the measured ones, and within 25% four times in five, though small ones can be far off."}, "caution": "Some of these results are doubtful; see the notes after them.", "structure": {"cell": {"a": 3.98, "c": 9.946}, "sites": [["Y", "2g", 0, 0.5, 0.2445], ["Cu", "1a", 0, 0, 0], ["Cu", "1b", 0.5, 0.5, 0], ["Cu", "2g", 0, 0.5, 0.6365], ["Zn", "1c", 0.5, 0.5, 0.5], ["Si", "1d", 0, 0, 0.5], ["Si", "2g", 0, 0.5, 0.8678]], "relaxed_in": "r²SCAN", "starting_structure": "a calculated one from the Alexandria database"}, "values": {"sites": null}, "ground_state": {"method": "r²SCAN", "program": "dft", "energy_above_hull_meV_per_atom": 9, "magnetic_order": "none"}, "notes_on_the_results": {"notes": ["The gradients are for atoms at rest. Vzz is the tensor's principal value of largest size, in 10²¹ V/m², and η its asymmetry. C_Q is the size of eQVzz/h, for ⁶³Cu, which has spin 3/2 and Q = −220 mb (Stone, IAEA, INDC(NDS)-0833, 2021). A site's number counts its element's sites in the structure's order. None is given as a value, since a gradient at Cu didn't settle.", "At Cu1, Vzz = −1.08 along c and η = 0, so ⁶³Cu has C_Q = 5.75 MHz and its NQR line at 2.87 MHz.", "At Cu2, Vzz = −0.92 along c and η = 0, so ⁶³Cu has C_Q = 4.90 MHz and its NQR line at 2.45 MHz. A coarser mesh of k-points changes it by 6%.", "The gradient at Cu3 didn't settle, since its Vzz of about +0.42 changes by 0.11 on a coarser mesh of k-points.", "By Löwdin's projections, Cu1's d orbitals hold 9.68 electrons, and dxy + dx²−y² − (dxz + dyz)/2 − dz² is +0.02, with z along the axis of Vzz; Cu2's d orbitals hold 9.68 electrons, and dxy + dx²−y² − (dxz + dyz)/2 − dz² is +0.02, with z along the axis of Vzz. These counts move charge from anions to cations, so they compare only between sites with like neighbours, and to about 0.03 electron. A positive imbalance makes Vzz more positive, but uneven p orbitals, which aren't counted, often outweigh it.", "Vzz at other sites: Y +3.97, Zn −2.86, Si1 −2.24, Si2 +0.44 (with η = 0.93, so of unsure sign).", "At another element's site that isn't called unsure, a coarser mesh of k-points may change the gradient by up to a quarter, or by 0.04 × 10²¹ V/m² where it is small."]}, "run_times": {"this_property": ["r²SCAN single point with electric field gradients (10 atoms, 2,560 k-points): 25 s on 16 vCPUs (AMD EPYC).", "r²SCAN single point with electric field gradients (10 atoms, 1,152 k-points): 58 s on 4 vCPUs (AMD EPYC).", "r²SCAN single point (10 atoms, 588 k-points): 37 s on 4 vCPUs (AMD EPYC).", "Together these used 13 vCPU-minutes."]}}